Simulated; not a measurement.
{"formula": "Li2ZrSe3", "space_group": "C2/m", "property": "orbital make-up of the electronic states", "method": {"name": "r²SCAN, with Löwdin's projections of the states", "program": "our DFT code", "known_error": "In our tests on 61 crystals, our DFT code and VASP agreed within 0.05 eV on a centre and 1 point on a share nine times in ten, but another choice of orbitals often changes a share by 10 to 60% of itself, and typically moves a centre by 0.1 eV, or by 0.3 for an early metal's d and 0.7 for a metal's p."}, "notes": ["Our DFT code projects the states on free atoms' orbitals, made orthogonal by Löwdin's method, and our own script averages over energy, so counts and shares are approximate.", "A shell's centre is the mean energy of the middle 80% of its filled states, over all its element's atoms, and its marks are the means around their 10% and 90% points. Its count includes its share of the bonds, so a formally empty shell has one too.", "Energies are from the valence-band top, and states are counted down to −17 eV. A shell may have gaps between its marks, so its centre is a mean and needn't be a level. Weight in a distant band can pull a mark far out, and the centre too.", "The shares of the highest filled and the lowest empty state are means over any states that are degenerate with them. Those within 0.3 eV can differ, since a flatter band nearby can outweigh that state.", "The rest of the states lies in shells that aren't named, such as most elements' outer s, or in no orbital, as between the atoms. Most metals' empty p shells aren't projected on, so their neighbours' counts and shares take in part of that weight.", "These states are calculated without spin–orbit coupling, which would split Se 4p.", "The remaining notes are on the crystal's structure and ground state.", "The gap in r²SCAN is typically 20 to 30% too narrow, by our tests."], "structure": {"cell": {"a": 6.715, "b": 11.627, "c": 6.762, "beta": 109.43}, "sites": [["Li", "2a", 0, 0, 0], ["Li", "2d", 0, 0.5, 0.5], ["Li", "4g", 0, 0.3318, 0], ["Zr", "4h", 0, 0.1668, 0.5], ["Se", "4i", 0.2365, 0, 0.7455], ["Se", "8j", 0.247, 0.1721, 0.2578]], "relaxed_in": "r²SCAN", "starting_structure": "a calculated one from the Alexandria database"}, "values": {"filled_shells": {"Zr 4d": {"electrons_per_atom": 2.6, "centre_eV": null, "lower_mark_eV": null, "upper_mark_eV": -1.4}, "Se 4p": {"electrons_per_atom": 4.9, "centre_eV": -2.15, "lower_mark_eV": -3.7, "upper_mark_eV": -0.7}}, "shares_within_0.3_eV_of_the_valence_band_top_percent": {"Se 4p": 95, "Zr 4d": 3, "the rest": 2}, "shares_within_0.3_eV_of_the_conduction_band_bottom_percent": {"Zr 4d": 75, "Se 4p": 16, "the rest": 9}, "shares_of_the_highest_filled_state_percent": {"Se 4p": 98, "the rest": 1}, "shares_of_the_lowest_empty_state_percent": {"Zr 4d": 77, "Se 4p": 12, "the rest": 11}}, "ground_state": {"method": "r²SCAN", "program": "our DFT code", "energy_above_hull_meV_per_atom": 0, "magnetic_order": "none"}, "notes_on_the_results": {"notes": ["Part of Zr 4d lies far down, among the s bands, which pull its lower mark down to −8.8 eV, and can pull its centre too, which comes out at −2.97 eV, so neither is given as a value."]}, "run_times": {"this_property": ["Our DFT code, r²SCAN single point with density of states (12 atoms, 100 k-points, 900-point k-mesh for the density of states): 17 s on 16 vCPUs (AMD EPYC)."]}}